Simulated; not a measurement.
{"formula": "Fe2B2O5", "space_group": "P-1", "property": "relaxed structure and ground state", "method": {"name": "PBEsol", "program": "dft", "in_general": "The crystal is relaxed with density functional theory in a plane-wave PAW code, using PBEsol, a GGA functional, with spin. DFT starts from a learned potential's guess (PET-MAD or PET-OMat) where that lies near the starting structure, and from the starting structure too where the guess goes far. A few collinear magnetic orders are tried wherever a moment survives, and the relaxation keeps the starting symmetry unless such an order lowers it. All this is at 0 K, for perfectly ordered crystals, without zero-point energy, spin–orbit coupling, a Hubbard U or long-range dispersion forces."}, "structure": {"cell": {"a": 3.061, "b": 6.479, "c": 8.823, "alpha": 102.71, "beta": 88.26, "gamma": 94.38}, "sites": [["Fe", "2i", 0.2053, 0.3675, 0.116], ["Fe", "2i", 0.2198, 0.7838, 0.6772], ["B", "2i", 0.3213, 0.307, 0.6312], ["B", "2i", 0.3473, 0.8678, 0.1663], ["O", "2i", 0.2592, 0.0719, 0.1633], ["O", "2i", 0.2471, 0.2715, 0.4779], ["O", "2i", 0.2872, 0.5008, 0.7322], ["O", "2i", 0.2641, 0.6906, 0.0527], ["O", "2i", 0.4495, 0.1402, 0.694]], "relaxed_in": "PBEsol", "starting_structure": "a calculated one from the Materials Project", "before_relaxation": {"space_group": "P-1", "cell": {"a": 3.212, "b": 6.18, "c": 9.302, "alpha": 104.31, "beta": 90.26, "gamma": 91.57}, "sites": [["Fe", "2i", 0.241, 0.363, 0.1009], ["Fe", "2i", 0.2489, 0.7955, 0.6412], ["B", "2i", 0.3022, 0.3229, 0.6447], ["B", "2i", 0.3427, 0.8731, 0.1682], ["O", "2i", 0.2337, 0.0867, 0.178], ["O", "2i", 0.2376, 0.2768, 0.4969], ["O", "2i", 0.2536, 0.527, 0.7396], ["O", "2i", 0.2562, 0.6892, 0.0566], ["O", "2i", 0.4327, 0.1441, 0.703]]}}, "values": {"volume_Å3_per_atom": 9.45, "density_g_per_cm3": 4.16, "formation_energy_eV_per_atom": -1.717, "band_gap_eV": 0.22, "least_direct_gap_eV": 0.38, "magnetic_order": "antiferromagnetic", "net_spin_moment_μB_per_formula_unit": 0.0, "largest_atomic_spin_moment_μB": 3.33}, "notes_on_the_results": {"notes": ["Relaxed Fe₂B₂O₅: space group P-1, 18 atoms in the primitive cell, 9.45 Å³ per atom, 4.16 g/cm³", "Neighbours: Fe1 and Fe2 have 6 O at 1.97 to 2.34 Å and 1 Fe at 2.54 Å [FeO₆ octahedron, uneven bonds, angles 61 to 105°]. B1 and B2 have 3 O at 1.34 to 1.41 Å. O1, O3 and O4 have 1 B at 1.36 to 1.38 Å and 3 Fe at 2.02 to 2.28 Å. O2 has 1 B at 1.34 Å and 2 Fe at 1.97 and 2.10 Å. O5 has 2 B at 1.40 and 1.41 Å (133° apart) and 1 Fe at 2.34 Å.", "Formation energy: −1.717 eV per atom, from hcp Fe (space group P6_3/mmc, antiferromagnetic in PBEsol, unlike the real metal; PBEsol puts this form 37 meV per atom lower than bcc Fe), α-rhombohedral B (space group R-3m) and O₂ molecules.", "Magnetism: antiferromagnetic, with no net moment. Spins are parallel out to 3.35 Å, and opposed in all of the Fe2–Fe2 pairs at 4.42 Å and in all at 4.67 Å. The spins form alternating (011) layers, 4.6 Å apart. The moments within atomic spheres, whose radii are about 0.4 of each atom's shortest bond and so grow with it, are Fe1 ±3.33, Fe2 ±3.30, O1 ±0.11, O2 ±0.08, O3 ±0.11, O4 ±0.09 μB.", "This is the lowest state found from 40 collinear starts. On the structure relaxed from parallel spins, rougher runs with fewer k-points give the states these energies in meV per Fe, by the share of pairs that are opposed: this order (none of Fe1–Fe2 at 2.54 Å, none of Fe1–Fe1 at 3.28 Å, all of Fe2–Fe2 at 4.42 Å and half of Fe1–Fe2 at 4.79 Å), −14.6; none of Fe1–Fe2 at 2.54 Å, all of Fe1–Fe1 at 3.28 Å, all of Fe2–Fe2 at 4.42 Å and none of Fe1–Fe2 at 4.79 Å, −11.7; none of Fe1–Fe2 at 2.54 Å, all of Fe1–Fe1 at 3.28 Å, all of Fe2–Fe2 at 4.42 Å and half of Fe1–Fe2 at 4.79 Å, −10.1; parallel, 0; all of Fe1–Fe2 at 2.54 Å, none of Fe1–Fe1 at 3.28 Å, none of Fe2–Fe2 at 4.42 Å and all of Fe1–Fe2 at 4.79 Å, +327. With the full k-points, and relaxed only where that promised a gain, this state lies 14.6 meV per Fe below parallel spins. Relaxing this order promised next to no gain, so its structure is the one to which the parallel start relaxed. The list leaves out further states, from −9.0 up.", "Band gap (PBEsol): 0.22 eV, indirect. The least direct gap is 0.38 eV. That is in the zone of the magnetic cell, which is twice as large as the crystal's primitive cell and folds its bands."]}, "run_times": {"this_calculation": ["The learned potential PET-OMat, first guess at the structure, which DFT may not use (18 atoms): 10 s on 4 vCPUs (AMD EPYC).", "PBEsol single point, 8 runs (18 atoms): from 13 s (80 k-points, light settings) to 32 s (80 k-points, spin-polarised, light settings) on 4 vCPUs (AMD EPYC), summing to 3.0 min.", "PBEsol single point, 42 runs (spin-polarised): from 5 s (18 atoms, 96 k-points, light settings) to 27 s (36 atoms, 132 k-points) on 16 vCPUs, summing to 6.9 min.", "PBEsol relaxation, 2 runs (18 atoms, spin-polarised): 9 s (120 k-points, 2 steps) and 49 s (216 k-points, 11 steps) on 16 vCPUs (AMD EPYC).", "PBEsol single point with band energies, 2 runs (36 atoms, 132 k-points, spin-polarised): 31 s (bands at 37 k-points) and 65 s (bands at 227 k-points) on 16 vCPUs (AMD EPYC).", "Together these used 2.7 vCPU-hours."]}}